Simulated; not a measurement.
{"series": "A molecule breaks one of a surface atom's bonds (the etchant: HF; the proton's relay: HF; the surface: amorphous SiO₂ with 4.1 F per nm²; the site: 1; the atom's end groups at first: F; the kind of bond: one to the solid; the earlier steps' gas: HF)", "what_changes": "the number of earlier steps on that atom", "about": "These values are gathered from the members' own records, and the series may have further members that aren't given here. A pair of members is compared in the methods that have both. The methods disagree on it if two put it in opposite orders, each by more than any stated margin, and it's otherwise too close to tell if one is within that margin. Signs are counted likewise. A percentage is null where the mean size is within the margin. Agreement between methods doesn't show that they're right.", "quantities": [{"quantity": "the barrier from the lowest earlier minimum on the surface to the saddle, in eV"}, {"quantity": "the largest rise on the whole way from the reactants to the products, any desorption included, in eV", "methods_and_checks": ["Plane-wave PAW DFT on slabs in VASP 6.6.1, with no zero-point terms. A learned potential proposed the structures, r²SCAN+rVV10 converged them, and any other method is a single point on those. Where 17 saddles from the same search were set against experiments, mostly for small molecules on silicon and metals, r²SCAN+rVV10's energy from the gas was off by 0.38 eV on average (70% of their mean size), and too low in 16. Against seven measured activation energies of eliminations from silanes, halodisilanes and germanes in the gas, r²SCAN+rVV10 with zero-point terms was off by 0.18 eV on average (8%), and missed our mark on the changes between like reactions (0.28 eV off, or about 100% of their mean size). On those molecules ωB97M-V (7%) and CCSD(T) (5%) met our marks. The highest step of one atom's removal didn't predict the measured activation energies of eight whole etches of Si and SiO₂, and missed our mark. Three of those, all by halogens or their atoms, had a stage for which no path to a stable product was found, and the other five were off by 0.8 eV on average (about 80%). These checks, and any counts of repeated searches, are from calculations in our DFT code, another code. The quickest 26 of 28 steps that were searched afresh in both codes had the same sort of outcome, though in one a search found only a part of the path. Their r²SCAN+rVV10 barriers and other energies differed by a mean 0.018 eV (under 2%), and by at most 0.05 eV but for two reaction energies (0.13 and 0.28 eV), whose searches probably found different products. The other 2 weren't compared. RPBE has no dispersion term, so can put a state that dispersion binds, as it does a large adsorbed molecule, far too high. The methods' agreement is therefore also counted without it. A value “on a cluster” is a hybrid's on the slab, corrected to the named method on a cluster that is cut from it, and so isn't independent of that hybrid's."]}, {"quantity": "the saddle's energy from the gas, in eV", "methods_and_checks": ["Plane-wave PAW DFT on slabs in VASP 6.6.1, with no zero-point terms. A learned potential proposed the structures, r²SCAN+rVV10 converged them, and any other method is a single point on those. Where 17 saddles from the same search were set against experiments, mostly for small molecules on silicon and metals, r²SCAN+rVV10's energy from the gas was off by 0.38 eV on average (70% of their mean size), and too low in 16. Against seven measured activation energies of eliminations from silanes, halodisilanes and germanes in the gas, r²SCAN+rVV10 with zero-point terms was off by 0.18 eV on average (8%), and missed our mark on the changes between like reactions (0.28 eV off, or about 100% of their mean size). On those molecules ωB97M-V (7%) and CCSD(T) (5%) met our marks. The highest step of one atom's removal didn't predict the measured activation energies of eight whole etches of Si and SiO₂, and missed our mark. Three of those, all by halogens or their atoms, had a stage for which no path to a stable product was found, and the other five were off by 0.8 eV on average (about 80%). These checks, and any counts of repeated searches, are from calculations in our DFT code, another code. The quickest 26 of 28 steps that were searched afresh in both codes had the same sort of outcome, though in one a search found only a part of the path. Their r²SCAN+rVV10 barriers and other energies differed by a mean 0.018 eV (under 2%), and by at most 0.05 eV but for two reaction energies (0.13 and 0.28 eV), whose searches probably found different products. The other 2 weren't compared. RPBE has no dispersion term, so can put a state that dispersion binds, as it does a large adsorbed molecule, far too high. The methods' agreement is therefore also counted without it. A value “on a cluster” is a hybrid's on the slab, corrected to the named method on a cluster that is cut from it, and so isn't independent of that hybrid's."]}, {"quantity": "the adsorption energy, in eV", "methods_and_checks": ["Plane-wave PAW DFT on slabs in VASP 6.6.1, with no zero-point terms. A learned potential proposed the structures, r²SCAN+rVV10 converged them, and any other method is a single point on those. Where 17 saddles from the same search were set against experiments, mostly for small molecules on silicon and metals, r²SCAN+rVV10's energy from the gas was off by 0.38 eV on average (70% of their mean size), and too low in 16. Against seven measured activation energies of eliminations from silanes, halodisilanes and germanes in the gas, r²SCAN+rVV10 with zero-point terms was off by 0.18 eV on average (8%), and missed our mark on the changes between like reactions (0.28 eV off, or about 100% of their mean size). On those molecules ωB97M-V (7%) and CCSD(T) (5%) met our marks. The highest step of one atom's removal didn't predict the measured activation energies of eight whole etches of Si and SiO₂, and missed our mark. Three of those, all by halogens or their atoms, had a stage for which no path to a stable product was found, and the other five were off by 0.8 eV on average (about 80%). These checks, and any counts of repeated searches, are from calculations in our DFT code, another code. The quickest 26 of 28 steps that were searched afresh in both codes had the same sort of outcome, though in one a search found only a part of the path. Their r²SCAN+rVV10 barriers and other energies differed by a mean 0.018 eV (under 2%), and by at most 0.05 eV but for two reaction energies (0.13 and 0.28 eV), whose searches probably found different products. The other 2 weren't compared. RPBE has no dispersion term, so can put a state that dispersion binds, as it does a large adsorbed molecule, far too high. The methods' agreement is therefore also counted without it. A value “on a cluster” is a hybrid's on the slab, corrected to the named method on a cluster that is cut from it, and so isn't independent of that hybrid's."], "agreement": {"margin": 0.03, "all methods but CCSD(T) on a cluster and RPBE and ωB97M-V on a cluster": {"on_each_pair's_order": {"agree": 2, "disagree": 0, "too_close_to_tell": 1}}, "all methods": {"on_each_pair's_order": {"agree": 2, "disagree": 0, "too_close_to_tell": 1}}, "HSE06-D3(BJ) against r²SCAN+rVV10": {"on_each_pair's_order": {"agree": 2, "disagree": 0, "too_close_to_tell": 1}, "mean_difference": 0.197, "mean_absolute_difference_as_percent_of_the_mean_size": 20.3}, "rev-vdW-DF2 against r²SCAN+rVV10": {"on_each_pair's_order": {"agree": 2, "disagree": 0, "too_close_to_tell": 1}, "mean_difference": 0.147, "mean_absolute_difference_as_percent_of_the_mean_size": 15.1}, "CCSD(T) on a cluster against r²SCAN+rVV10": {"on_each_pair's_order": {"agree": 2, "disagree": 0, "too_close_to_tell": 1}, "mean_difference": 0.25, "mean_absolute_difference_as_percent_of_the_mean_size": 25.8}, "RPBE against r²SCAN+rVV10": {"on_each_pair's_order": {"agree": 2, "disagree": 0, "too_close_to_tell": 1}, "mean_difference": 0.78, "mean_absolute_difference_as_percent_of_the_mean_size": 80.4}, "ωB97M-V on a cluster against r²SCAN+rVV10": {"on_each_pair's_order": {"agree": 2, "disagree": 0, "too_close_to_tell": 1}, "mean_difference": 0.2, "mean_absolute_difference_as_percent_of_the_mean_size": 20.6}}}, {"quantity": "the reaction energy, in eV", "methods_and_checks": ["Plane-wave PAW DFT on slabs in VASP 6.6.1, with no zero-point terms. A learned potential proposed the structures, r²SCAN+rVV10 converged them, and any other method is a single point on those. Where 17 saddles from the same search were set against experiments, mostly for small molecules on silicon and metals, r²SCAN+rVV10's energy from the gas was off by 0.38 eV on average (70% of their mean size), and too low in 16. Against seven measured activation energies of eliminations from silanes, halodisilanes and germanes in the gas, r²SCAN+rVV10 with zero-point terms was off by 0.18 eV on average (8%), and missed our mark on the changes between like reactions (0.28 eV off, or about 100% of their mean size). On those molecules ωB97M-V (7%) and CCSD(T) (5%) met our marks. The highest step of one atom's removal didn't predict the measured activation energies of eight whole etches of Si and SiO₂, and missed our mark. Three of those, all by halogens or their atoms, had a stage for which no path to a stable product was found, and the other five were off by 0.8 eV on average (about 80%). These checks, and any counts of repeated searches, are from calculations in our DFT code, another code. The quickest 26 of 28 steps that were searched afresh in both codes had the same sort of outcome, though in one a search found only a part of the path. Their r²SCAN+rVV10 barriers and other energies differed by a mean 0.018 eV (under 2%), and by at most 0.05 eV but for two reaction energies (0.13 and 0.28 eV), whose searches probably found different products. The other 2 weren't compared. RPBE has no dispersion term, so can put a state that dispersion binds, as it does a large adsorbed molecule, far too high. The methods' agreement is therefore also counted without it. A value “on a cluster” is a hybrid's on the slab, corrected to the named method on a cluster that is cut from it, and so isn't independent of that hybrid's."], "agreement": {"margin": 0.03, "all methods but RPBE and CCSD(T) on a cluster and ωB97M-V on a cluster": {"on_each_pair's_order": {"agree": 3, "disagree": 0}}, "all methods": {"on_each_pair's_order": {"agree": 2, "disagree": 1}}, "HSE06-D3(BJ) against r²SCAN+rVV10": {"on_each_pair's_order": {"agree": 3, "disagree": 0}, "mean_difference": 0.06, "mean_absolute_difference_as_percent_of_the_mean_size": 10.5}, "rev-vdW-DF2 against r²SCAN+rVV10": {"on_each_pair's_order": {"agree": 3, "disagree": 0}, "mean_difference": 0.0267, "mean_absolute_difference_as_percent_of_the_mean_size": 9.6}, "RPBE against r²SCAN+rVV10": {"on_each_pair's_order": {"agree": 2, "disagree": 1}, "mean_difference": -0.0233, "mean_absolute_difference_as_percent_of_the_mean_size": 51.2}, "CCSD(T) on a cluster against r²SCAN+rVV10": {"on_each_pair's_order": {"agree": 1, "disagree": 0}, "mean_difference": 0.095, "mean_absolute_difference_as_percent_of_the_mean_size": 24.7}, "ωB97M-V on a cluster against r²SCAN+rVV10": {"on_each_pair's_order": {"agree": 1, "disagree": 0}, "mean_difference": 0.07, "mean_absolute_difference_as_percent_of_the_mean_size": 18.2}}}]}